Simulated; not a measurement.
{"formula": "La2B3Br", "space_group": "P-6m2", "property": "Bader charges", "method": {"name": "r²SCAN, with Bader's analysis of the density", "program": "our DFT code", "known_error": "In our tests on over 100 crystals, our DFT code's and VASP's mean charges of an element differed by 0.01 e in the median, and by about 0.3 e at most, in perchlorates, where our DFT code's match a calculation with all the electrons."}, "notes": ["Sites are numbered by element in the order of the structure's list, and are given only where an element's atoms differ by 0.05 e or more.", "A Bader charge is not an oxidation state: in a salt it's usually smaller, and in an alloy it also counts how the atoms share the space.", "Our own script averages the atoms' charges, and gives any maximum of the density on a bond between two like atoms of a non-metal or metalloid to those atoms.", "Electrons between the atoms, as in an electride, count as an atom's unless the density has a maximum there."], "structure": {"cell": {"a": 7.856, "c": 8.548}, "sites": [["La", "2g", 0, 0, 0.231], ["La", "6n", 0.5005, 0.4995, 0.2177], ["B", "3j", 0.1397, 0.8603, 0], ["B", "3j", 0.263, 0.737, 0], ["B", "3j", 0.7371, 0.2629, 0], ["B", "3j", 0.8606, 0.1394, 0], ["Br", "1d", "1/3", "2/3", 0.5], ["Br", "3k", 0.8306, 0.1694, 0.5]], "relaxed_in": "r²SCAN", "starting_structure": "a calculated one from the Materials Project"}, "values": {"mean_charges_e": {"La": 1.37, "B": -0.63, "Br": -0.86}, "charges_of_unlike_sites_e": {"B1": -0.47, "B2": -0.8, "B3": -0.81, "B4": -0.44}, "mean_basin_volumes_Å3": {"La": 24.1, "B": 11.1, "Br": 32.9}}, "ground_state": {"method": "r²SCAN", "program": "our DFT code", "energy_above_hull_meV_per_atom": 2, "magnetic_order": "none"}, "run_times": {"this_property": ["Our DFT code, r²SCAN single point with Bader charges (24 atoms, 294 k-points): 26 s on 16 vCPUs (AMD EPYC)."]}}